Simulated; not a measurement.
{"formula": "Cs2SrCaBr6", "space_group": "Fm-3m", "property": "effective masses", "method": {"name": "r²SCAN+rVV10 without spin–orbit coupling or phonons, as the bare bands' conductivity masses, averaged over each edge's carriers at 300 K", "program": "The DFT code and BoltzTraP2 26.3.1", "known_error": "In our tests against HSE06 with spin–orbit coupling, r²SCAN's mean masses were 8% off for the electrons of 12 semiconductors and 13% off for the holes of nine, which were mostly too light."}, "notes": ["The distance to the next band is the least at one k-point, among the states within 0.1 eV of the edge.", "Spin–orbit coupling splits a degenerate valence top, and in our tests on nine cubic crystals made the holes' density-of-states mass 1.8 times lighter.", "The remaining notes are on the crystal's structure and ground state.", "The gap of a halide in r²SCAN+rVV10 is typically 25 to 35% too narrow, by our tests."], "structure": {"cell": {"a": 11.561}, "sites": [["Cs", "8c", 0.25, 0.25, 0.25], ["Sr", "4a", 0, 0, 0], ["Ca", "4b", 0.5, 0.5, 0.5], ["Br", "24e", 0.2555, 0, 0]], "relaxed_in": "r²SCAN+rVV10", "starting_structure": "a calculated one from the Alexandria database"}, "values": {"electron_mass_mₑ": 0.36, "electron_density_of_states_mass_mₑ": 0.36, "effective_density_of_conduction_states_at_300_K_per_cm3": 5.4e+18, "conduction_bottom_at": "Γ", "distance_to_the_next_conduction_band_eV": 0.36, "hole_mass_mₑ": 2.0, "hole_density_of_states_mass_mₑ": 7.6, "effective_density_of_valence_states_at_300_K_per_cm3": 5.2e+20, "valence_top_at": "Γ", "distance_to_the_next_valence_band_eV": 0.0}, "ground_state": {"method": "r²SCAN+rVV10", "program": "dft", "energy_above_hull_meV_per_atom": 22, "magnetic_order": "none"}, "notes_on_the_results": {"notes": ["Three bands meet at the valence top, to within 5 meV."]}, "run_times": {"this_property": ["r²SCAN+rVV10 single point with band energies, 2 runs (10 atoms, 3×3×3 k-mesh): 9 s (bands at 1 k-point) and 11 s (bands at 10 k-points) on 4 vCPUs (Intel Xeon).", "r²SCAN+rVV10 single point with band energies, 5 runs (10 atoms, 3×3×3 k-mesh): from 8 s (bands at 57 k-points) to 21 s (bands at 320 k-points) on 16 vCPUs (Intel Xeon), summing to 64 s.", "BoltzTraP2, band interpolation and Boltzmann transport (10 atoms, 10 bands, 233 irreducible k-points): 5 s on 4 vCPUs (AMD EPYC).", "Together these used 19 vCPU-minutes."]}}